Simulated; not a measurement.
{"formula": "LaWC2", "space_group": "Pnma", "property": "optical response and colour of a metal", "method": {"name": "r²SCAN", "program": "dft", "known_error": "In our tests on 21 metals, its reflectance near 633 nm missed the measured one by 4 percentage points in the median, but by 19 to 28 in copper, TiN and AuAl₂, and in an earlier test by 38 in VN."}, "notes": ["The spectrum is that of independent particles, without local fields or spin–orbit coupling. The free electrons' damping isn't calculated, but taken as 0.1 eV. The transitions between bands are smeared by 0.1 eV, and their lifetimes, which would smooth peaks and dips, are left out.", "A reflectance is a flat surface's at normal incidence, and the colour is that of its mirror reflection in daylight. They and ε are means over polarisations. The film is free-standing and has that mean ε, and the sunlight is AM1.5G. The sphere is far smaller than the wavelength, and a value for a range is a mean over photon energy.", "r²SCAN misplaces the f levels of La, so the transitions from or to them are unreliable.", "The lowest plasmon is taken as the first energy at which ε₁ rises through zero with an ε₂ under 2, or under 5 if that zero is sharp. The strongest peak of energy loss can lie far higher. Over 8 eV ε₁ often grazes zero, so the plasmon can be many eV wide, and another zero could have counted. Its energy hasn't been tested against measurement."], "structure": {"cell": {"a": 5.896, "b": 3.805, "c": 10.687}, "sites": [["La", "4c", 0.0812, 0.25, 0.1442], ["W", "4c", 0.4291, 0.25, 0.8996], ["C", "4c", 0.1394, 0.25, 0.7412], ["C", "4c", 0.1783, 0.25, 0.4535]], "relaxed_in": "r²SCAN", "starting_structure": "a guess, made by putting other elements into another crystal's structure, and relaxing or resizing it with learned potentials"}, "values": {"unscreened_plasma_energy_of_free_electrons_eV": 2.8, "least_unscreened_plasma_energy_over_polarisations_eV": 2.49, "polarisation_of_plasmon_and_onset": "along b", "lowest_plasmon_eV": 13.85, "interband_onset_eV": null, "reflectance_percent": {"450 nm": 41, "550 nm": 42, "633 nm": 45, "650 nm": 45}, "permittivity_at_633_nm": {"ε1": 4.4, "ε2": 15}, "interband_ε2": {"0.5 eV": 30, "0.75 eV": 24, "1 eV": 21, "1.25 eV": 23, "1.5 eV": 19, "2 eV": 15, "3 eV": 12, "5 eV": 9.3}, "colour_CIELAB": {"L*": 71, "a*": 0, "b*": 1, "C*": 1}, "sunlight_absorbed_by_an_opaque_piece_percent": 53, "daylight_through_a_10_nm_film_percent": 31, "width_of_hyperbolic_range_eV": 0.0, "absorption_of_a_small_sphere_in_water_um2_per_um3": {"400 to 700 nm": 14, "700 to 1350 nm": 5.8}, "mean_interband_ε2_from_800_to_2500_nm": 23}, "ground_state": {"method": "r²SCAN", "program": "dft", "energy_above_hull_meV_per_atom": 65, "magnetic_order": "none"}, "notes_on_the_results": {"notes": ["The free electrons' plasma energy is 2.80 eV (2.5 along a, 3.0 along b and 2.9 along c). The plasmon is given for light polarised along b, where the crystal conducts best. That polarisation's ε₁ first rises through zero at 0.77 eV, but with an ε₂ of 21 that is too damped to count as a plasmon. The lowest zero that is sharp, or has little loss, is the plasmon at 13.85 eV.", "For light polarised along b, the ε₂ of the transitions between bands is already over 1 at 0.3 eV, the lowest energy that is looked at, so no onset is given. A clear window, in which it stays under 1 just above the plasmon, is looked for only where the plasmon lies under 5 eV.", "At 633 nm, by axis, ε is 5.1 + 14i along a, 3.1 + 11i along b and 5.0 + 20i along c. Depending on the polarisation, it reflects 43% along a, 40% along b and 51% along c, a contrast of 11 points.", "The absorption of a small sphere of it in water has no strong, clear peak between 0.5 and 5 eV, but rises to 44 μm² per μm³ by 5 eV. The sphere's plasmon needs ε₁ near −3.5 and a small ε₂.", "From 6.53 eV to 7.71 eV, ε₁ is negative for one polarisation and positive for another, and that is the widest of several such stretches. But to count as hyperbolic it has to be larger in size than ε₂ in both, and no such range is 0.05 eV wide. Within that stretch it comes nearest at 6.92 eV, where ε is 1.2 + 8.0i along a, 0.93 + 8.9i along b and −1.0 + 6.7i along c."]}, "run_times": {"this_property": ["r²SCAN single point with independent-particle optics (16 atoms, 240 k-points, 120-point k-mesh for the optics, 209 bands, k·p interpolation between the k-points): 2.2 min on 4 vCPUs (AMD EPYC)."]}}